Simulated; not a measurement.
{"formula": "Cu10ZnFe4Sn5S20", "space_group": "I-42m", "property": "electric field gradients and quadrupole couplings", "method": {"name": "r²SCAN", "program": "dft", "known_error": "In our tests on 74 crystals, none a known magnet or with a U, 83 quadrupole couplings lay typically 10% from the measured ones, but small ones can be far off, and in four salts with nearly degenerate d orbitals Fe's Mössbauer splittings were mostly 1.6 to 3 times too large."}, "notes": ["The gradients are for atoms at rest. Vzz is the tensor's principal value of largest size. A coupling is the size of eQVzz/h, for the isotope's tabulated quadrupole moment Q (Stone, IAEA, INDC(NDS)-0833, 2021). A site's number counts its element's sites in the structure's order.", "Spin–orbit coupling is left out, which can move the gradients at and beside Sn. In our tests it moved some heavy elements' by next to nothing, and Bi's in Bi₂Se₃ by over half.", "The gradients are those of the magnetic state, whose order, uneven filling of the orbitals or slight distortion can give a site a gradient or an asymmetry that the structure's symmetry forbids. Where it makes a site's atoms differ, the largest is given. An NQR line leaves out the hyperfine field of that order, which would split it.", "The remaining notes are on the crystal's structure and ground state.", "r²SCAN can choose the wrong magnetic order, or give one to a crystal that really has none."], "caution": "Some of these results are doubtful; see the notes after them.", "structure": {"cell": {"a": 5.439, "c": 53.36}, "sites": [["Cu", "4d", 0, 0.5, 0.25], ["Cu", "8h", 0, 0.5, 0.0505], ["Cu", "8h", 0, 0.5, 0.1502], ["Zn", "2a", 0, 0, 0], ["Fe", "4e", 0, 0, 0.2001], ["Fe", "4e", 0, 0, 0.3997], ["Sn", "2b", 0, 0, 0.5], ["Sn", "4e", 0, 0, 0.1004], ["Sn", "4e", 0, 0, 0.2999], ["S", "8i", 0.2389, 0.2389, 0.1737], ["S", "8i", 0.239, 0.239, 0.7735], ["S", "8i", 0.2387, 0.2387, 0.3733], ["S", "8i", 0.2396, 0.2396, 0.5739], ["S", "8i", 0.2424, 0.2424, 0.9732]], "relaxed_in": "r²SCAN", "starting_structure": "a calculated one from the Materials Project"}, "values": {"sites": {"Cu1": {"Vzz_1e21_V_per_m2": -0.72, "asymmetry": 0.09, "Vzz_axis": "along c", "isotope": "63Cu", "quadrupole_coupling_size_MHz": 3.83, "highest_NQR_line_MHz": 1.92}, "Cu2": {"Vzz_1e21_V_per_m2": 0.93, "asymmetry": 0.9, "Vzz_axis": "at right angles to c", "isotope": "63Cu", "quadrupole_coupling_size_MHz": 4.96, "highest_NQR_line_MHz": 2.8}, "Cu3": {"Vzz_1e21_V_per_m2": -0.73, "asymmetry": 0.06, "Vzz_axis": "along c", "isotope": "63Cu", "quadrupole_coupling_size_MHz": 3.9, "highest_NQR_line_MHz": 1.95}, "Zn": {"Vzz_1e21_V_per_m2": 0.59, "asymmetry": 0.01, "isotope": "67Zn", "quadrupole_coupling_size_MHz": 1.75, "highest_NQR_line_MHz": 0.526}, "Fe1": {"Vzz_1e21_V_per_m2": -12.8, "asymmetry": 0.02}, "Fe2": {"Vzz_1e21_V_per_m2": -12.9, "asymmetry": 0.01}, "Sn1": {"Vzz_1e21_V_per_m2": 2.04, "asymmetry": 0.01}, "Sn2": {"Vzz_1e21_V_per_m2": 1.05, "asymmetry": 0.21}, "Sn3": {"Vzz_1e21_V_per_m2": 1.04, "asymmetry": 0.09}, "S1": {"Vzz_1e21_V_per_m2": 10.5, "asymmetry": 0.0, "isotope": "33S", "quadrupole_coupling_size_MHz": 17.6, "highest_NQR_line_MHz": 8.8}, "S2": {"Vzz_1e21_V_per_m2": 10.5, "asymmetry": 0.01, "isotope": "33S", "quadrupole_coupling_size_MHz": 17.6, "highest_NQR_line_MHz": 8.8}, "S3": {"Vzz_1e21_V_per_m2": 10.5, "asymmetry": 0.01, "isotope": "33S", "quadrupole_coupling_size_MHz": 17.6, "highest_NQR_line_MHz": 8.78}, "S4": {"Vzz_1e21_V_per_m2": 10.4, "asymmetry": 0.02, "isotope": "33S", "quadrupole_coupling_size_MHz": 17.4, "highest_NQR_line_MHz": 8.72}, "S5": {"Vzz_1e21_V_per_m2": 10.9, "asymmetry": 0.35, "isotope": "33S", "quadrupole_coupling_size_MHz": 18.3, "highest_NQR_line_MHz": 9.33}}}, "ground_state": {"method": "r²SCAN", "program": "dft", "energy_above_hull_meV_per_atom": 17, "magnetic_order": "antiferromagnetic"}, "notes_on_the_results": {"notes": ["By Löwdin's projections, Cu1's d orbitals hold 9.78 electrons, and dxy + dx²−y² − (dxz + dyz)/2 − dz² is −0.03, with z along the axis of Vzz; Cu2's d orbitals hold 9.79 electrons, and dxy + dx²−y² − (dxz + dyz)/2 − dz² is +0.02, with z along the axis of Vzz; Cu3's d orbitals hold 9.78 electrons, and dxy + dx²−y² − (dxz + dyz)/2 − dz² is −0.03, with z along the axis of Vzz. These counts move charge from anions to cations, so they compare only between sites with like neighbours, and to about 0.03 electron. A positive imbalance makes Vzz more positive, but uneven p orbitals, which aren't counted, often outweigh it.", "Where the asymmetry is near 1, Vzz's sign and axis say little.", "The remaining notes are on the crystal's structure and ground state.", "Without a U, the gap in r²SCAN of a compound with moments on an open d shell can be several times too narrow."]}, "run_times": {"this_property": ["r²SCAN single point with electric field gradients (80 atoms, 50 k-points, spin-polarised): 21 min on 16 vCPUs (AMD EPYC).", "r²SCAN single point (80 atoms, 50 k-points, spin-polarised): 36 min on 16 vCPUs (AMD EPYC).", "Together these used 15 vCPU-hours."]}}